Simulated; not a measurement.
{"formula": "La3Sb2Se", "space_group": "Immm", "property": "plasma frequency and Fermi velocity", "method": {"name": "r²SCAN+rVV10", "program": "The DFT code and BoltzTraP2 26.3.1", "known_error": "In our tests on 28 metals, its plasma frequencies missed the measured ones by 13% in the median and were mostly too high, most of all in the magnets Fe and FeSn, at 1.7 and 2.6 times the measured."}, "notes": ["BoltzTraP2 interpolated the bands from 1178 irreducible k-points. The sums over the Fermi surface are at 300 K, without spin–orbit coupling. The plasma frequency is Drude's, unscreened. All electrons are taken to have one mean free path λ, which isn't calculated. Correlations that make electrons heavier are left out."], "structure": {"cell": {"a": 4.521, "b": 6.395, "c": 13.524}, "sites": [["La", "2a", 0, 0, 0], ["La", "4i", 0, 0, 0.3382], ["Sb", "4j", 0.5, 0, 0.1684], ["Se", "2d", 0.5, 0, 0.5]], "relaxed_in": "r²SCAN+rVV10", "starting_structure": "a calculated one from the Alexandria database"}, "values": {"plasma_frequency_eV": 3.37, "rms_fermi_velocity_1e5_m_per_s": 6.48, "resistivity_times_mean_free_path_1e-16_ohm_m2": 28.4, "lowest_plasma_frequency_eV": 3.23, "highest_plasma_frequency_eV": 3.52, "resistivity_times_mean_free_path_along_best_axis_1e-16_ohm_m2": 26.6, "resistivity_times_mean_free_path_along_worst_axis_1e-16_ohm_m2": 30.6}, "ground_state": {"method": "r²SCAN+rVV10", "program": "dft", "energy_above_hull_meV_per_atom": 0, "magnetic_order": "none"}, "notes_on_the_results": {"notes": ["The plasma frequency is 3.52 eV along b, 3.34 along c and 3.23 along a, with a root mean square of 3.37. On their own k-mesh, these sums have 0.34 states per eV and atom at the Fermi level.", "The resistivity times λ is 26.6 × 10⁻¹⁶ Ω m² along b, 28.5 along c and 30.6 along a, with a harmonic mean of 28.4."]}, "run_times": {"this_property": ["r²SCAN+rVV10 single point with band energies (6 atoms, 240 k-points, bands at 77 k-points): 35 s on 4 vCPUs (Intel Xeon).", "r²SCAN+rVV10 single point with band energies, 6 runs (6 atoms, 240 k-points): from 9 s to 19 s (both of those: bands at 320 k-points) on 16 vCPUs, summing to 77 s.", "BoltzTraP2, band interpolation and Boltzmann transport, 4 runs (6 atoms, 3 bands): from 4 s (192 irreducible k-points) to 8 s (1,178 irreducible k-points) on 4 vCPUs (Intel Xeon), summing to 21 s.", "Together these used 24 vCPU-minutes."]}}